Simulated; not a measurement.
{"material": "ScPd on InAlAs₂(110)", "family": "metallic compounds on III–V and II–VI semiconductors", "design": {"semiconductor": "InAlAs2", "face": "(110)", "contact": "ScPd"}, "name": "ScPd on InAlAs₂(110)", "semiconductor": "InAlAs2", "semiconductor_face": "(110)", "contact": "ScPd", "contact_structure": "relaxed from COD 1523179", "contact_space_group": "Pm-3m", "spin": "none, so any magnetic order is left out", "terminating_element": null, "segregated_element": null, "method": "Periodic cells of alternating semiconductor and contact, each with two interfaces and its own orientation of the contact, which takes the strain. The learned potential PET-MAD chose each cell's endings and arrangement. Our DFT code then relaxed all but the semiconductor's middle in r²SCAN (PAW, 480 eV). A barrier joins r²SCAN's Fermi level to the bulk's HSE06 band edges through the electrostatic potential in that middle, with spin–orbit coupling in the valence edge. It and the interface energy are means of the cell's two interfaces. The interface energy is against the bulk semiconductor and the strained contact, whose strain energy is the learned potential's, at the chemical potentials given, which are in the middle of any range that is left free, and against the pure element for any added atoms. That with no reservoir has each cell at the potentials that favour it least, of those that the two crystals allow with the difference between the two mixed elements held as given. A relaxation has settled once its forces are under 0.12 eV/Å and the next step promises under 0.03 eV, or once they are under 0.35 eV/Å and two steps have gained under 0.03 eV.", "check_against_measurements": {"summary": "This method failed its comparison with measurements on such contacts. Against 47 published barriers of cleanly laid contacts on III–V crystals, nearly all pure metals and two on an antimony-covered face, it was 0.30 eV off (root mean square), and 0.19 eV too low on average. The difference between two contacts on one crystal was 0.22 eV off, which is worse than the 0.17 eV of predicting none, though the difference between two semiconductors under one metal did beat that. These compounds, the ordered alloys and interface energies are unchecked. So these values are this method's, and aren't known to be a real contact's.", "properties": {}}, "notes": ["arsenic's chemical potential is against its layers as r²SCAN relaxed them, which lie much further apart than in grey arsenic", "every interface is clean and at 0 K; the search lets the outer 3 to 4 Å of each crystal mix, which for a reactive metal can take up most or all of the contact, as that may be only 11 Å thick", "the search is short and can miss the lowest arrangement, and the barriers have no image lowering or band bending", "the k-mesh is shifted to leave out the zone's centre, so states at a band's very edge aren't sampled; a negative barrier means that the Fermi level lies in the band, and its size is rough", "VASP supplied the band edges' small steps from the k-mesh to the true extrema, and the spin–orbit shift", "the two mixed elements' chemical potentials differ as the energies of formation of InAs and AlAs do, or as nearly as the contact allows", "InAlAs₂ is an ordered crystal, which stands for the alloy with equal parts"], "caution": "Some of these results are doubtful; see the notes after them.", "electron_barrier_eV": 0.29, "hole_barrier_eV": 1.07, "hse06_band_gap_eV": 1.36, "interface_energy_J_per_m2": -0.03, "interface_energy_with_no_reservoir_J_per_m2": 0.51, "values_are": "means over the cells", "cells_without_a_result": 0, "barrier_standard_error_eV": 0.09, "barrier_standard_error_is": "from the difference between a cell's two interfaces", "chemical_potentials_against_the_elements_eV": {"In": -0.37, "Al": -0.85, "As": -0.37, "Sc": -0.93, "Pd": -0.93}, "cells": [{"contact_face": "(210)", "contact_strains_percent": [3.2, -2.0], "area_angstrom2": 73.6, "formula": "Al17As40In18Pd24Sc28", "electron_barrier_eV": 0.38, "hole_barrier_eV": 0.98, "interface_energy_J_per_m2": -0.08, "rough_electron_barriers_at_the_semiconductors_upper_and_lower_faces_from_the_field_in_its_middle_eV": [0.31, 0.45], "depth_of_the_deepest_atom_whose_bonding_differs_from_the_bulks_angstrom": 4.2, "k_mesh": [4, 4, 1], "largest_force_eV_per_angstrom": 0.105, "relaxation_settled": true, "thickest_mixed_layer_angstrom": 2.4, "contact_atoms": 52, "contact_atoms_over_3.6_angstrom_from_the_semiconductors": 23, "structure_from_the_learned_potential": {"lattice_angstrom": [[4.156, 5.901, 0.0], [-8.311, 5.901, 0.0], [1.584, -3.647, 38.133]], "species": ["Sc", "Sc", "Sc", "Pd", "Pd", "Pd", "Sc", "Sc", "Sc", "As", "Pd", "Pd", "As", "Sc", "As", "Pd", "As", "Sc", "Sc", "As", "As", "In", "In", "In", "Al", "As", "Al", "Al", "As", "As", "As", "As", "As", "In", "In", "In", "Al", "As", "Al", "As", "Al", "As", "As", "As", "As", "In", "In", "In", "Al", "As", "Al", "As", "Al", "As", "As", "As", "As", "In", "In", "In", "Al", "As", "Al", "As", "Al", "As", "As", "As", "As", "In", "In", "In", "Al", "Al", "As", "Al", "As", "As", "In", "As", "As", "As", "In", "In", "Sc", "Al", "Sc", "Al", "As", "Sc", "Sc", "As", "As", "As", "Pd", "Sc", "Pd", "Pd", "Sc", "Sc", "Pd", "Pd", "Pd", "Sc", "Sc", "Sc", "Pd", "Pd", "Pd", "Sc", "Sc", "Sc", "Pd", "Pd", "Pd", "Sc", "Sc", "Sc", "Pd", "Pd", "Pd", "Sc", "Sc", "Sc", "Pd", "Pd", "Pd"], "cartesian_positions_angstrom": [[-3.482, 4.075, -14.374], [-6.203, 6.181, -14.141], [-0.488, 2.243, -14.08], [-6.12, 8.977, -14.224], [-0.918, 5.179, -13.872], [-3.447, 6.818, -13.88], [1.619, 5.381, -12.862], [-3.896, 9.525, -12.654], [-1.069, 7.637, -12.53], [-2.568, 2.307, -12.421], [-5.395, 4.542, -12.312], [0.048, 0.289, -11.954], [-6.636, 8.264, -11.93], [-2.687, 4.806, -11.352], [-3.53, 7.274, -11.314], [-0.516, 3.037, -10.991], [-0.18, 5.666, -10.849], [-5.854, 6.382, -10.168], [2.098, 6.817, -9.978], [-4.198, 10.784, -9.654], [-4.192, 4.394, -9.164], [-2.218, 8.79, -9.51], [1.494, 3.711, -9.119], [-1.554, 3.68, -8.599], [-0.143, 5.722, -7.347], [-6.23, 7.334, -7.465], [-4.143, 11.823, -7.304], [-4.179, 5.919, -7.216], [1.979, 7.165, -7.296], [-2.133, 7.293, -7.324], [-4.156, 4.554, -5.194], [-4.156, 10.455, -5.194], [0.0, 4.554, -5.194], [-2.078, 8.852, -5.194], [2.078, 2.951, -5.194], [-2.078, 2.951, -5.194], [-4.156, 5.901, -3.117], [-2.078, 7.249, -3.117], [4.156, 5.901, -3.117], [-6.233, 7.249, -3.117], [0.0, 5.901, -3.117], [2.078, 7.249, -3.117], [-4.156, 4.554, -1.039], [-4.156, 10.455, -1.039], [0.0, 4.554, -1.039], [-2.078, 8.852, -1.039], [2.078, 2.951, -1.039], [-2.078, 2.951, -1.039], [-4.156, 5.901, 1.039], [-2.078, 7.249, 1.039], [4.156, 5.901, 1.039], [-6.233, 7.249, 1.039], [0.0, 5.901, 1.039], [2.078, 7.249, 1.039], [-4.156, 4.554, 3.117], [-4.156, 10.455, 3.117], [0.0, 4.554, 3.117], [-2.078, 8.852, 3.117], [-6.233, 8.852, 3.117], [-2.078, 2.951, 3.117], [-4.156, 5.901, 5.194], [-2.078, 7.249, 5.194], [4.156, 5.901, 5.194], [-6.233, 7.249, 5.194], [0.0, 5.901, 5.194], [2.078, 7.249, 5.194], [-4.154, 4.556, 7.26], [-4.148, 10.468, 7.276], [-0.016, 4.53, 7.304], [-2.07, 8.869, 7.234], [-6.229, 8.874, 7.253], [-2.1, 2.929, 7.287], [-4.174, 11.898, 9.283], [-4.192, 5.901, 9.31], [-2.039, 7.146, 9.268], [0.039, 5.774, 9.44], [-6.236, 7.319, 9.376], [2.031, 7.254, 9.398], [-2.027, 8.815, 11.199], [-4.149, 10.541, 11.323], [-4.078, 4.683, 11.432], [-0.182, 4.568, 11.687], [-6.139, 8.647, 11.68], [-2.353, 2.557, 11.748], [-6.181, 5.18, 13.061], [0.861, 6.513, 13.537], [-2.32, 5.556, 13.63], [3.158, 5.044, 13.684], [-2.355, 8.424, 13.844], [0.431, 3.544, 14.141], [-5.033, 7.868, 14.463], [-7.678, 6.783, 14.71], [-2.069, 3.132, 14.86], [-4.513, 5.358, 15.14], [-0.254, 5.772, 15.784], [-0.33, 8.572, 15.888], [2.502, 3.939, 15.957], [-2.868, 7.357, 16.099], [-3.04, 10.404, 16.14], [2.467, 6.686, 16.164], [-7.345, 7.264, 17.266], [-1.887, 3.422, 17.412], [-4.636, 5.364, 17.572], [-4.769, 8.125, 17.933], [0.702, 4.138, 17.852], [-1.932, 6.089, 18.097], [-2.138, 8.856, 18.566], [-4.974, 10.897, 18.533], [0.679, 6.886, 18.518], [-6.576, 5.63, 19.347], [-0.933, 1.711, 19.355], [-3.757, 3.604, 19.36], [-3.886, 6.493, 20.128], [-6.633, 8.5, 19.975], [-0.987, 4.439, 20.078], [-3.97, 9.227, 20.929], [1.56, 5.281, 20.794], [-1.21, 7.277, 20.963], [-5.555, 4.043, 21.577], [-8.354, 5.961, 21.664], [-2.791, 2.056, 21.644], [-5.735, 6.885, 22.148], [-0.073, 2.945, 22.254], [-2.794, 4.827, 22.14], [-3.05, 7.671, 23.128], [-5.7, 9.51, 23.134], [-0.371, 5.644, 23.128]]}, "structure_relaxed_in_r2scan": {"lattice_angstrom": [[4.156, 5.901, 0.0], [-8.311, 5.901, 0.0], [1.581, -3.685, 38.097]], "species": ["Sc", "Sc", "Sc", "Pd", "Pd", "Pd", "Sc", "Sc", "Sc", "As", "Pd", "Pd", "As", "Sc", "As", "Pd", "As", "Sc", "Sc", "As", "As", "In", "In", "In", "Al", "As", "Al", "Al", "As", "As", "As", "As", "As", "In", "In", "In", "Al", "As", "Al", "As", "Al", "As", "As", "As", "As", "In", "In", "In", "Al", "As", "Al", "As", "Al", "As", "As", "As", "As", "In", "In", "In", "Al", "As", "Al", "As", "Al", "As", "As", "As", "As", "In", "In", "In", "Al", "Al", "As", "Al", "As", "As", "In", "As", "As", "As", "In", "In", "Sc", "Al", "Sc", "Al", "As", "Sc", "Sc", "As", "As", "As", "Pd", "Sc", "Pd", "Pd", "Sc", "Sc", "Pd", "Pd", "Pd", "Sc", "Sc", "Sc", "Pd", "Pd", "Pd", "Sc", "Sc", "Sc", "Pd", "Pd", "Pd", "Sc", "Sc", "Sc", "Pd", "Pd", "Pd", "Sc", "Sc", "Sc", "Pd", "Pd", "Pd"], "cartesian_positions_angstrom": [[-3.514, 4.056, -14.356], [-6.227, 6.183, -14.168], [-0.492, 2.264, -14.076], [-6.144, 9.02, -14.204], [-0.928, 5.153, -13.891], [-3.521, 6.753, -13.881], [1.568, 5.39, -12.852], [-3.925, 9.527, -12.575], [-1.065, 7.611, -12.492], [-2.578, 2.298, -12.396], [-5.428, 4.529, -12.344], [0.029, 0.277, -11.971], [-6.646, 8.241, -11.919], [-2.694, 4.767, -11.295], [-3.51, 7.209, -11.373], [-0.536, 2.978, -10.966], [-0.201, 5.677, -10.771], [-5.841, 6.354, -10.183], [2.077, 6.774, -9.979], [-4.171, 10.768, -9.644], [-4.163, 4.437, -9.079], [-2.162, 8.841, -9.582], [1.457, 3.685, -9.115], [-1.559, 3.642, -8.543], [-0.152, 5.713, -7.402], [-6.225, 7.326, -7.431], [-4.136, 11.822, -7.319], [-4.155, 5.962, -7.188], [1.984, 7.14, -7.264], [-2.109, 7.327, -7.351], [-4.156, 4.554, -5.194], [-4.156, 10.455, -5.194], [0.0, 4.554, -5.194], [-2.078, 8.852, -5.194], [2.078, 2.951, -5.194], [-2.078, 2.951, -5.194], [-4.156, 5.901, -3.117], [-2.078, 7.249, -3.117], [4.156, 5.901, -3.117], [-6.233, 7.249, -3.117], [0.0, 5.901, -3.117], [2.078, 7.249, -3.117], [-4.156, 4.554, -1.039], [-4.156, 10.455, -1.039], [0.0, 4.554, -1.039], [-2.078, 8.852, -1.039], [2.078, 2.951, -1.039], [-2.078, 2.951, -1.039], [-4.156, 5.901, 1.039], [-2.078, 7.249, 1.039], [4.156, 5.901, 1.039], [-6.233, 7.249, 1.039], [0.0, 5.901, 1.039], [2.078, 7.249, 1.039], [-4.156, 4.554, 3.117], [-4.156, 10.455, 3.117], [0.0, 4.554, 3.117], [-2.078, 8.852, 3.117], [-6.233, 8.852, 3.117], [-2.078, 2.951, 3.117], [-4.156, 5.901, 5.194], [-2.078, 7.249, 5.194], [4.156, 5.901, 5.194], [-6.233, 7.249, 5.194], [0.0, 5.901, 5.194], [2.078, 7.249, 5.194], [-4.149, 4.553, 7.253], [-4.144, 10.469, 7.27], [-0.012, 4.532, 7.292], [-2.07, 8.866, 7.248], [-6.224, 8.869, 7.27], [-2.092, 2.926, 7.298], [-4.162, 11.891, 9.301], [-4.184, 5.896, 9.317], [-2.033, 7.141, 9.26], [0.056, 5.775, 9.445], [-6.224, 7.313, 9.374], [2.051, 7.25, 9.386], [-2.06, 8.82, 11.18], [-4.164, 10.544, 11.339], [-4.088, 4.659, 11.419], [-0.17, 4.565, 11.674], [-6.129, 8.631, 11.695], [-2.398, 2.543, 11.777], [-6.167, 5.126, 13.092], [0.842, 6.488, 13.523], [-2.336, 5.559, 13.642], [3.164, 5.029, 13.693], [-2.313, 8.386, 13.848], [0.456, 3.527, 14.136], [-5.051, 7.868, 14.519], [-7.681, 6.777, 14.653], [-2.03, 3.174, 14.902], [-4.54, 5.342, 15.151], [-0.248, 5.78, 15.803], [-0.328, 8.564, 15.867], [2.489, 3.945, 15.984], [-2.88, 7.391, 16.123], [-3.064, 10.411, 16.131], [2.462, 6.677, 16.132], [-7.305, 7.314, 17.199], [-1.849, 3.469, 17.413], [-4.583, 5.443, 17.58], [-4.765, 8.174, 17.976], [0.706, 4.156, 17.89], [-1.938, 6.116, 18.114], [-2.113, 8.87, 18.552], [-4.964, 10.92, 18.514], [0.666, 6.88, 18.537], [-6.573, 5.645, 19.313], [-0.935, 1.704, 19.327], [-3.742, 3.61, 19.357], [-3.882, 6.49, 20.162], [-6.666, 8.476, 19.963], [-1.005, 4.442, 20.086], [-3.968, 9.248, 20.921], [1.548, 5.268, 20.797], [-1.207, 7.275, 20.943], [-5.557, 4.048, 21.538], [-8.385, 5.98, 21.637], [-2.747, 2.048, 21.594], [-5.763, 6.897, 22.117], [-0.087, 2.94, 22.24], [-2.801, 4.821, 22.145], [-3.076, 7.645, 23.113], [-5.697, 9.477, 23.145], [-0.412, 5.618, 23.129]]}}, {"contact_face": "(111)", "contact_strains_percent": [3.0, 1.4], "area_angstrom2": 98.1, "formula": "Al22As49In21Pd29Sc34", "electron_barrier_eV": 0.28, "hole_barrier_eV": 1.08, "interface_energy_J_per_m2": -0.05, "k_mesh": [4, 2, 1], "largest_force_eV_per_angstrom": 0.06, "relaxation_settled": true, "thickest_mixed_layer_angstrom": 2.1, "contact_atoms": 63, "contact_atoms_over_3.6_angstrom_from_the_semiconductors": 32, "structure_from_the_learned_potential": {"lattice_angstrom": [[-8.311, 0.0, 0.0], [-4.156, -11.803, 0.0], [-1.655, -4.262, 35.772]], "species": ["Pd", "Pd", "Pd", "Pd", "Pd", "Sc", "Sc", "Sc", "Sc", "Sc", "Pd", "As", "Pd", "Pd", "Pd", "Al", "Al", "Sc", "Sc", "Sc", "As", "As", "As", "As", "Sc", "As", "As", "As", "As", "In", "In", "In", "In", "Al", "Al", "Al", "Al", "As", "As", "As", "As", "As", "As", "As", "As", "In", "In", "In", "In", "Al", "As", "Al", "As", "Al", "As", "Al", "As", "As", "As", "As", "As", "In", "In", "In", "In", "Al", "As", "Al", "As", "Al", "As", "Al", "As", "As", "As", "As", "As", "In", "In", "In", "In", "Al", "As", "Al", "As", "Al", "As", "Al", "As", "As", "As", "As", "As", "In", "In", "In", "In", "Al", "Al", "Al", "As", "Al", "As", "As", "As", "As", "In", "As", "As", "As", "Sc", "Sc", "Sc", "Sc", "Sc", "Pd", "Pd", "Pd", "Pd", "Pd", "Sc", "Sc", "Sc", "Sc", "Sc", "Pd", "Pd", "Pd", "Pd", "Pd", "Sc", "Sc", "Sc", "Sc", "Sc", "Pd", "Pd", "Pd", "Pd", "Pd", "Sc", "Sc", "Sc", "Sc", "Sc", "Pd", "Pd", "Pd", "Pd", "Pd", "Sc", "Sc", "Sc", "Sc", "Sc"], "cartesian_positions_angstrom": [[-4.462, -3.49, -15.29], [-8.574, -10.653, -15.372], [-4.312, -8.269, -14.972], [-8.865, -1.226, -15.016], [-8.308, -5.971, -14.818], [-6.006, -1.244, -14.367], [-5.851, -10.575, -14.382], [-1.828, -3.699, -14.298], [-9.822, -8.534, -14.064], [-5.63, -5.72, -13.915], [-3.418, -1.097, -13.674], [-2.989, -6.42, -13.354], [-6.996, -8.187, -13.332], [-11.722, -11.021, -13.401], [-7.718, -3.077, -13.196], [-8.232, -10.689, -12.759], [-4.131, -3.195, -12.628], [-8.391, -5.863, -11.981], [-1.223, -1.094, -12.035], [-4.191, -8.34, -11.948], [-1.784, -3.81, -11.617], [-6.14, -4.124, -11.583], [-10.288, -10.033, -11.597], [-6.089, -10.192, -11.569], [-6.102, -0.957, -11.233], [-4.174, -7.137, -9.5], [-8.305, -7.085, -9.478], [-8.213, -1.216, -9.434], [-4.182, -1.255, -9.367], [-6.278, -8.75, -9.273], [-2.057, -2.821, -9.205], [-10.361, -8.693, -9.227], [-6.194, -3.048, -9.097], [-4.134, -5.982, -7.312], [-8.343, -5.958, -7.292], [-8.294, 0.029, -7.277], [-4.165, -0.002, -7.249], [-6.242, -10.46, -7.298], [-10.373, -10.434, -7.285], [-2.083, -4.568, -7.283], [-6.235, -4.688, -7.168], [-8.311, -7.249, -5.194], [-4.156, -7.249, -5.194], [-4.156, -1.348, -5.194], [-8.311, -1.348, -5.194], [-10.389, -8.852, -5.194], [-6.233, -8.852, -5.194], [-6.233, -2.951, -5.194], [-2.078, -2.951, -5.194], [-8.311, -5.901, -3.117], [-10.389, -10.455, -3.117], [-4.156, -5.901, -3.117], [-6.233, -10.455, -3.117], [-4.156, 0.0, -3.117], [-6.233, -4.554, -3.117], [0.0, 0.0, -3.117], [-2.078, -4.554, -3.117], [-8.311, -7.249, -1.039], [-4.156, -7.249, -1.039], [-4.156, -1.348, -1.039], [-8.311, -1.348, -1.039], [-10.389, -8.852, -1.039], [-6.233, -8.852, -1.039], [-6.233, -2.951, -1.039], [-2.078, -2.951, -1.039], [-8.311, -5.901, 1.039], [-10.389, -10.455, 1.039], [-4.156, -5.901, 1.039], [-6.233, -10.455, 1.039], [-4.156, 0.0, 1.039], [-6.233, -4.554, 1.039], [0.0, 0.0, 1.039], [-2.078, -4.554, 1.039], [-8.311, -7.249, 3.117], [-4.156, -7.249, 3.117], [-4.156, -1.348, 3.117], [-8.311, -1.348, 3.117], [-10.389, -8.852, 3.117], [-6.233, -8.852, 3.117], [-6.233, -2.951, 3.117], [-2.078, -2.951, 3.117], [-8.311, -5.901, 5.194], [-10.389, -10.455, 5.194], [-4.156, -5.901, 5.194], [-6.233, -10.455, 5.194], [-4.156, 0.0, 5.194], [-6.233, -4.554, 5.194], [0.0, 0.0, 5.194], [-2.078, -4.554, 5.194], [-8.308, -1.329, 7.26], [-4.169, -7.314, 7.234], [-8.298, -7.296, 7.257], [-4.17, -1.34, 7.267], [-2.075, -2.895, 7.209], [-10.383, -8.878, 7.305], [-6.24, -8.91, 7.314], [-6.253, -2.963, 7.295], [-4.252, -5.888, 9.194], [-8.275, 0.064, 9.277], [-4.204, 0.088, 9.262], [-2.063, -4.7, 9.19], [-8.213, -5.968, 9.311], [-10.405, -10.349, 9.496], [-6.247, -4.475, 9.445], [-6.223, -10.338, 9.648], [-8.187, -1.501, 11.222], [-2.152, -2.935, 11.096], [-4.36, -1.339, 11.287], [-8.493, -7.34, 11.374], [-4.413, -6.815, 11.463], [-6.267, -8.555, 11.892], [-6.206, -3.24, 11.856], [-2.088, -0.07, 11.956], [-10.416, -5.7, 12.038], [-10.162, -10.077, 12.164], [-7.719, -5.351, 13.193], [-3.302, -8.103, 13.367], [-7.472, -0.529, 13.403], [-3.602, -3.301, 13.322], [-7.59, -10.214, 13.614], [-8.997, -3.01, 13.889], [-4.914, -5.658, 13.902], [-4.771, -0.821, 14.043], [-8.868, -7.838, 14.106], [-4.752, -10.226, 14.314], [-6.211, -3.223, 14.746], [-2.087, -5.501, 14.904], [-10.278, -10.23, 15.038], [-2.029, -0.794, 15.06], [-6.192, -7.878, 15.036], [-3.42, -3.207, 15.906], [-7.502, -0.803, 16.046], [-7.573, -10.267, 16.183], [-3.322, -7.849, 16.005], [-7.609, -5.424, 15.855], [-4.738, -0.77, 16.912], [-4.674, -10.265, 17.014], [-8.946, -7.874, 16.952], [-4.836, -5.535, 16.695], [-8.996, -3.144, 16.774], [-10.254, -5.507, 17.832], [-6.145, -3.114, 17.699], [-1.978, -0.83, 17.886], [-10.29, -10.217, 17.943], [-6.164, -7.862, 17.779], [-3.379, -3.162, 18.651], [-7.496, -0.83, 18.886], [-7.397, -10.145, 19.007], [-3.369, -7.841, 18.733], [-7.495, -5.478, 18.645], [-8.962, -7.872, 19.789], [-4.73, -5.482, 19.488], [-8.911, -3.144, 19.635], [-4.654, -0.658, 19.756], [-4.697, -10.3, 19.722]]}, "structure_relaxed_in_r2scan": {"lattice_angstrom": [[-8.311, 0.0, 0.0], [-4.156, -11.803, 0.0], [-1.638, -4.231, 35.754]], "species": ["Pd", "Pd", "Pd", "Pd", "Pd", "Sc", "Sc", "Sc", "Sc", "Sc", "Pd", "As", "Pd", "Pd", "Pd", "Al", "Al", "Sc", "Sc", "Sc", "As", "As", "As", "As", "Sc", "As", "As", "As", "As", "In", "In", "In", "In", "Al", "Al", "Al", "Al", "As", "As", "As", "As", "As", "As", "As", "As", "In", "In", "In", "In", "Al", "As", "Al", "As", "Al", "As", "Al", "As", "As", "As", "As", "As", "In", "In", "In", "In", "Al", "As", "Al", "As", "Al", "As", "Al", "As", "As", "As", "As", "As", "In", "In", "In", "In", "Al", "As", "Al", "As", "Al", "As", "Al", "As", "As", "As", "As", "As", "In", "In", "In", "In", "Al", "Al", "Al", "As", "Al", "As", "As", "As", "As", "In", "As", "As", "As", "Sc", "Sc", "Sc", "Sc", "Sc", "Pd", "Pd", "Pd", "Pd", "Pd", "Sc", "Sc", "Sc", "Sc", "Sc", "Pd", "Pd", "Pd", "Pd", "Pd", "Sc", "Sc", "Sc", "Sc", "Sc", "Pd", "Pd", "Pd", "Pd", "Pd", "Sc", "Sc", "Sc", "Sc", "Sc", "Pd", "Pd", "Pd", "Pd", "Pd", "Sc", "Sc", "Sc", "Sc", "Sc"], "cartesian_positions_angstrom": [[-4.464, -3.464, -15.286], [-8.582, -10.63, -15.35], [-4.341, -8.251, -14.961], [-8.886, -1.254, -15.046], [-8.301, -5.995, -14.791], [-6.052, -1.266, -14.373], [-5.844, -10.554, -14.402], [-1.806, -3.708, -14.296], [-9.823, -8.498, -14.089], [-5.64, -5.718, -13.91], [-3.47, -1.051, -13.618], [-3.001, -6.407, -13.34], [-7.033, -8.195, -13.315], [-11.747, -11.086, -13.386], [-7.7, -3.05, -13.206], [-8.223, -10.615, -12.765], [-4.172, -3.191, -12.666], [-8.412, -5.863, -12.006], [-1.109, -1.103, -12.122], [-4.188, -8.32, -11.97], [-1.847, -3.829, -11.628], [-6.159, -4.135, -11.573], [-10.316, -10.037, -11.608], [-6.068, -10.193, -11.575], [-6.024, -0.943, -11.239], [-4.177, -7.122, -9.496], [-8.311, -7.11, -9.475], [-8.193, -1.235, -9.432], [-4.169, -1.27, -9.317], [-6.269, -8.757, -9.312], [-2.04, -2.819, -9.236], [-10.379, -8.702, -9.26], [-6.186, -3.053, -9.107], [-4.125, -5.975, -7.326], [-8.344, -5.958, -7.314], [-8.288, 0.024, -7.299], [-4.163, 0.015, -7.256], [-6.232, -10.448, -7.296], [-10.379, -10.422, -7.278], [-2.076, -4.559, -7.284], [-6.232, -4.683, -7.161], [-8.311, -7.249, -5.194], [-4.156, -7.249, -5.194], [-4.156, -1.348, -5.194], [-8.311, -1.348, -5.194], [-10.389, -8.852, -5.194], [-6.233, -8.852, -5.194], [-6.233, -2.951, -5.194], [-2.078, -2.951, -5.194], [-8.311, -5.901, -3.117], [-10.389, -10.455, -3.117], [-4.156, -5.901, -3.117], [-6.233, -10.455, -3.117], [-4.156, 0.0, -3.117], [-6.233, -4.554, -3.117], [0.0, 0.0, -3.117], [-2.078, -4.554, -3.117], [-8.311, -7.249, -1.039], [-4.156, -7.249, -1.039], [-4.156, -1.348, -1.039], [-8.311, -1.348, -1.039], [-10.389, -8.852, -1.039], [-6.233, -8.852, -1.039], [-6.233, -2.951, -1.039], [-2.078, -2.951, -1.039], [-8.311, -5.901, 1.039], [-10.389, -10.455, 1.039], [-4.156, -5.901, 1.039], [-6.233, -10.455, 1.039], [-4.156, 0.0, 1.039], [-6.233, -4.554, 1.039], [0.0, 0.0, 1.039], [-2.078, -4.554, 1.039], [-8.311, -7.249, 3.117], [-4.156, -7.249, 3.117], [-4.156, -1.348, 3.117], [-8.311, -1.348, 3.117], [-10.389, -8.852, 3.117], [-6.233, -8.852, 3.117], [-6.233, -2.951, 3.117], [-2.078, -2.951, 3.117], [-8.311, -5.901, 5.194], [-10.389, -10.455, 5.194], [-4.156, -5.901, 5.194], [-6.233, -10.455, 5.194], [-4.156, 0.0, 5.194], [-6.233, -4.554, 5.194], [0.0, 0.0, 5.194], [-2.078, -4.554, 5.194], [-8.312, -1.322, 7.251], [-4.171, -7.309, 7.229], [-8.297, -7.295, 7.25], [-4.175, -1.335, 7.258], [-2.08, -2.89, 7.228], [-10.383, -8.873, 7.322], [-6.239, -8.913, 7.339], [-6.256, -2.959, 7.316], [-4.251, -5.886, 9.22], [-8.278, 0.058, 9.3], [-4.211, 0.077, 9.285], [-2.069, -4.701, 9.166], [-8.22, -5.956, 9.318], [-10.407, -10.351, 9.484], [-6.254, -4.481, 9.431], [-6.231, -10.36, 9.633], [-8.18, -1.521, 11.205], [-2.118, -2.965, 11.106], [-4.356, -1.373, 11.282], [-8.458, -7.297, 11.372], [-4.407, -6.823, 11.464], [-6.266, -8.562, 11.91], [-6.207, -3.271, 11.884], [-2.101, -0.114, 11.992], [-10.418, -5.713, 12.075], [-10.179, -10.097, 12.198], [-7.656, -5.378, 13.161], [-3.328, -8.168, 13.338], [-7.488, -0.468, 13.353], [-3.616, -3.292, 13.303], [-7.568, -10.221, 13.61], [-8.977, -3.047, 13.93], [-4.9, -5.649, 13.91], [-4.797, -0.812, 14.063], [-8.889, -7.85, 14.113], [-4.764, -10.243, 14.323], [-6.224, -3.251, 14.743], [-2.077, -5.513, 14.883], [-10.286, -10.23, 15.025], [-2.037, -0.823, 15.054], [-6.193, -7.887, 15.029], [-3.413, -3.188, 15.896], [-7.525, -0.804, 16.017], [-7.573, -10.267, 16.179], [-3.352, -7.854, 15.991], [-7.594, -5.456, 15.835], [-4.781, -0.762, 16.912], [-4.699, -10.263, 17.017], [-8.968, -7.9, 16.923], [-4.837, -5.519, 16.696], [-8.957, -3.156, 16.781], [-10.263, -5.505, 17.808], [-6.14, -3.106, 17.674], [-1.982, -0.83, 17.887], [-10.281, -10.207, 17.916], [-6.182, -7.845, 17.749], [-3.365, -3.203, 18.634], [-7.423, -0.782, 18.827], [-7.343, -10.127, 18.988], [-3.36, -7.812, 18.73], [-7.507, -5.446, 18.618], [-8.944, -7.873, 19.742], [-4.757, -5.46, 19.499], [-8.887, -3.107, 19.612], [-4.641, -0.629, 19.73], [-4.673, -10.259, 19.702]]}}, {"contact_face": "(110)", "contact_strains_percent": [3.5, 3.0], "area_angstrom2": 49.0, "formula": "Al11As26In10Pd19Sc18", "electron_barrier_eV": 0.3, "hole_barrier_eV": 1.06, "interface_energy_J_per_m2": -0.05, "rough_electron_barriers_at_the_semiconductors_upper_and_lower_faces_from_the_field_in_its_middle_eV": [0.63, -0.03], "k_mesh": [4, 4, 1], "largest_force_eV_per_angstrom": 0.112, "relaxation_settled": true, "thickest_mixed_layer_angstrom": 2.2, "contact_atoms": 37, "contact_atoms_over_3.6_angstrom_from_the_semiconductors": 16, "structure_from_the_learned_potential": {"lattice_angstrom": [[0.0, 5.901, 0.0], [-8.311, 0.0, 0.0], [3.914, 1.066, 37.569]], "species": ["Pd", "Pd", "Pd", "Sc", "Sc", "Sc", "Pd", "Pd", "Pd", "As", "As", "Al", "Sc", "Sc", "As", "Pd", "Sc", "As", "As", "As", "In", "In", "Al", "Al", "As", "As", "As", "As", "In", "In", "Al", "As", "Al", "As", "As", "As", "In", "In", "Al", "As", "Al", "As", "As", "As", "In", "In", "Al", "As", "Al", "As", "As", "As", "In", "In", "Al", "Al", "As", "As", "As", "Sc", "As", "Sc", "Sc", "Pd", "Pd", "Pd", "Sc", "Sc", "Sc", "Pd", "Pd", "Pd", "Sc", "Pd", "Sc", "Pd", "Sc", "Pd", "Sc", "Pd", "Sc", "Pd", "Sc", "Pd"], "cartesian_positions_angstrom": [[-2.54, 3.785, -16.425], [-5.166, 1.85, -16.32], [-7.915, 5.982, -16.134], [-5.181, 4.711, -16.176], [-8.032, 2.933, -16.063], [-2.374, 0.652, -15.775], [-5.812, 0.367, -14.083], [-1.893, 2.924, -14.001], [-6.079, 3.268, -13.952], [-3.785, 4.755, -13.725], [-8.24, 4.67, -13.77], [-4.057, 1.983, -13.397], [-8.17, 1.457, -13.255], [-1.81, 4.746, -11.725], [-2.008, 1.712, -11.678], [-4.147, 0.295, -11.518], [-6.416, 4.741, -11.578], [-6.192, 1.83, -11.56], [0.001, 4.666, -9.491], [-4.144, 4.673, -9.461], [-2.098, 2.92, -9.282], [-6.205, 2.956, -9.149], [-0.013, 5.852, -7.308], [-4.138, 5.854, -7.29], [-2.074, 1.317, -7.268], [-6.232, 1.272, -7.224], [-4.156, 4.554, -5.194], [0.0, 4.554, -5.194], [-6.233, 2.951, -5.194], [-2.078, 2.951, -5.194], [-4.156, 0.0, -3.117], [-6.233, 1.348, -3.117], [0.0, 0.0, -3.117], [-2.078, 1.348, -3.117], [-4.156, 4.554, -1.039], [0.0, 4.554, -1.039], [-6.233, 2.951, -1.039], [-2.078, 2.951, -1.039], [-4.156, 0.0, 1.039], [-6.233, 1.348, 1.039], [0.0, 0.0, 1.039], [-2.078, 1.348, 1.039], [-4.156, 4.554, 3.117], [0.0, 4.554, 3.117], [-6.233, 2.951, 3.117], [-2.078, 2.951, 3.117], [-4.156, 0.0, 5.194], [-6.233, 1.348, 5.194], [0.0, 0.0, 5.194], [-2.078, 1.348, 5.194], [-8.308, 4.549, 7.24], [-4.169, 4.517, 7.253], [-2.067, 2.938, 7.299], [-6.259, 2.927, 7.286], [-8.254, 5.91, 9.275], [-4.219, 5.96, 9.237], [-2.068, 1.298, 9.435], [-6.242, 1.466, 9.471], [-0.139, 4.274, 11.199], [-2.608, 2.968, 11.41], [-4.374, 4.947, 11.518], [-6.163, 2.961, 11.752], [-1.858, 5.915, 12.326], [-6.896, 5.903, 12.451], [-0.381, 2.198, 12.692], [-4.345, 1.27, 12.715], [-8.183, 4.021, 14.507], [-2.626, 2.074, 14.695], [-5.332, 5.641, 14.606], [-5.507, 2.798, 14.761], [-2.518, 5.011, 14.925], [-8.198, 0.836, 14.882], [-4.098, 3.846, 16.977], [-4.038, 0.896, 16.92], [-1.243, 5.888, 17.05], [-1.219, 2.956, 16.898], [-6.796, 1.883, 16.89], [-6.805, 4.824, 16.822], [-2.668, 1.97, 19.203], [-2.76, 4.87, 19.224], [-8.144, 3.813, 19.132], [-8.108, 1.016, 19.326], [-5.438, 5.91, 19.188], [-5.45, 2.845, 19.31]]}, "structure_relaxed_in_r2scan": {"lattice_angstrom": [[0.0, 5.901, 0.0], [-8.311, 0.0, 0.0], [3.852, 1.045, 37.551]], "species": ["Pd", "Pd", "Pd", "Sc", "Sc", "Sc", "Pd", "Pd", "Pd", "As", "As", "Al", "Sc", "Sc", "As", "Pd", "Sc", "As", "As", "As", "In", "In", "Al", "Al", "As", "As", "As", "As", "In", "In", "Al", "As", "Al", "As", "As", "As", "In", "In", "Al", "As", "Al", "As", "As", "As", "In", "In", "Al", "As", "Al", "As", "As", "As", "In", "In", "Al", "Al", "As", "As", "As", "Sc", "As", "Sc", "Sc", "Pd", "Pd", "Pd", "Sc", "Sc", "Sc", "Pd", "Pd", "Pd", "Sc", "Pd", "Sc", "Pd", "Sc", "Pd", "Sc", "Pd", "Sc", "Pd", "Sc", "Pd"], "cartesian_positions_angstrom": [[-2.47, 3.842, -16.442], [-5.071, 1.865, -16.265], [-7.9, 5.982, -16.12], [-5.099, 4.711, -16.137], [-7.989, 2.97, -16.086], [-2.317, 0.674, -15.857], [-5.931, 0.331, -14.058], [-1.927, 2.935, -14.016], [-6.052, 3.277, -13.92], [-3.744, 4.837, -13.723], [-8.263, 4.676, -13.737], [-4.055, 1.891, -13.572], [-8.228, 1.482, -13.308], [-1.848, 4.79, -11.714], [-2.021, 1.714, -11.672], [-4.2, 0.343, -11.538], [-6.418, 4.754, -11.578], [-6.291, 1.798, -11.54], [-0.01, 4.656, -9.457], [-4.142, 4.659, -9.473], [-2.086, 2.902, -9.291], [-6.215, 2.937, -9.166], [-0.01, 5.86, -7.316], [-4.138, 5.844, -7.314], [-2.08, 1.314, -7.251], [-6.224, 1.277, -7.213], [-4.156, 4.554, -5.194], [0.0, 4.554, -5.194], [-6.233, 2.951, -5.194], [-2.078, 2.951, -5.194], [-4.156, 0.0, -3.117], [-6.233, 1.348, -3.117], [0.0, 0.0, -3.117], [-2.078, 1.348, -3.117], [-4.156, 4.554, -1.039], [0.0, 4.554, -1.039], [-6.233, 2.951, -1.039], [-2.078, 2.951, -1.039], [-4.156, 0.0, 1.039], [-6.233, 1.348, 1.039], [0.0, 0.0, 1.039], [-2.078, 1.348, 1.039], [-4.156, 4.554, 3.117], [0.0, 4.554, 3.117], [-6.233, 2.951, 3.117], [-2.078, 2.951, 3.117], [-4.156, 0.0, 5.194], [-6.233, 1.348, 5.194], [0.0, 0.0, 5.194], [-2.078, 1.348, 5.194], [-8.313, 4.559, 7.226], [-4.178, 4.524, 7.232], [-2.07, 2.953, 7.313], [-6.266, 2.936, 7.306], [-8.269, 5.919, 9.279], [-4.23, 5.985, 9.218], [-2.088, 1.319, 9.41], [-6.256, 1.474, 9.471], [-0.152, 4.268, 11.153], [-2.613, 2.974, 11.463], [-4.375, 4.942, 11.431], [-6.14, 2.958, 11.816], [-1.815, 5.898, 12.437], [-6.904, 5.826, 12.494], [-0.377, 2.216, 12.714], [-4.363, 1.226, 12.726], [-8.172, 3.986, 14.548], [-2.655, 2.074, 14.694], [-5.308, 5.635, 14.647], [-5.54, 2.796, 14.767], [-2.527, 4.974, 14.924], [-8.132, 0.832, 14.879], [-4.066, 3.835, 16.998], [-4.007, 0.89, 16.913], [-1.237, 5.872, 17.022], [-1.223, 2.901, 16.934], [-6.776, 1.884, 16.911], [-6.789, 4.846, 16.857], [-2.661, 1.939, 19.223], [-2.693, 4.859, 19.244], [-8.138, 3.798, 19.124], [-8.153, 0.947, 19.27], [-5.41, 5.9, 19.145], [-5.433, 2.826, 19.292]]}}, {"contact_face": "(100)", "contact_strains_percent": [3.3, -2.7], "area_angstrom2": 98.1, "formula": "Al22As47In21Pd36Sc41", "electron_barrier_eV": 0.2, "hole_barrier_eV": 1.16, "interface_energy_J_per_m2": 0.06, "rough_electron_barriers_at_the_semiconductors_upper_and_lower_faces_from_the_field_in_its_middle_eV": [0.07, 0.32], "k_mesh": [4, 2, 1], "largest_force_eV_per_angstrom": 0.062, "relaxation_settled": true, "thickest_mixed_layer_angstrom": 3.5, "contact_atoms": 77, "contact_atoms_over_3.6_angstrom_from_the_semiconductors": 42, "structure_from_the_learned_potential": {"lattice_angstrom": [[4.156, 5.901, 0.0], [-12.467, 5.901, 0.0], [-4.45, 0.716, 37.079]], "species": ["Sc", "Sc", "Sc", "Sc", "Sc", "Sc", "Sc", "Sc", "Sc", "Pd", "Pd", "Pd", "Pd", "Pd", "Pd", "Pd", "Pd", "Pd", "As", "Al", "Al", "Sc", "Sc", "Sc", "Sc", "Sc", "Sc", "As", "As", "As", "As", "In", "As", "As", "As", "Sc", "In", "In", "In", "Al", "Al", "Al", "As", "Al", "As", "As", "As", "As", "As", "As", "As", "In", "In", "In", "In", "Al", "As", "Al", "As", "Al", "As", "Al", "As", "As", "As", "As", "As", "In", "In", "In", "In", "Al", "As", "Al", "As", "Al", "As", "Al", "As", "As", "As", "As", "As", "In", "In", "In", "In", "Al", "As", "Al", "As", "Al", "As", "Al", "As", "As", "As", "As", "As", "In", "In", "In", "In", "Al", "Al", "Al", "Al", "As", "As", "As", "As", "As", "As", "As", "Sc", "Sc", "Sc", "Sc", "Sc", "Sc", "Sc", "In", "Pd", "Pd", "Pd", "Pd", "Pd", "Pd", "Pd", "Pd", "Pd", "Sc", "Sc", "Sc", "Sc", "Sc", "Sc", "Sc", "Sc", "Sc", "Pd", "Pd", "Pd", "Pd", "Pd", "Pd", "Pd", "Pd", "Pd", "Sc", "Sc", "Sc", "Sc", "Sc", "Sc", "Sc", "Sc", "Sc", "Pd", "Pd", "Pd", "Pd", "Pd", "Pd", "Pd", "Pd", "Pd"], "cartesian_positions_angstrom": [[-11.222, 7.242, -15.473], [-4.885, 6.12, -15.415], [-2.029, 1.977, -15.366], [-7.54, 9.84, -15.417], [1.656, 4.624, -15.369], [-1.091, 8.599, -15.292], [-1.542, 5.257, -15.278], [-4.295, 9.24, -15.333], [-8.059, 6.624, -15.304], [-3.661, 4.42, -13.906], [3.675, 5.685, -13.947], [-2.825, 7.295, -13.729], [-6.286, 8.019, -13.731], [-9.461, 8.657, -13.744], [0.066, 3.335, -13.663], [0.193, 6.405, -13.68], [-9.807, 5.169, -13.707], [-6.665, 4.68, -13.673], [-2.264, 2.504, -12.816], [-11.247, 7.105, -12.592], [-4.797, 6.013, -12.274], [-7.515, 9.948, -11.968], [-4.152, 9.178, -11.907], [-8.198, 6.424, -11.897], [-4.727, 2.994, -11.875], [1.625, 4.891, -11.885], [-1.751, 4.892, -11.678], [-2.531, 7.279, -11.168], [-6.148, 7.712, -11.124], [-9.656, 8.486, -11.067], [3.75, 6.22, -10.796], [-2.889, 1.628, -9.96], [-4.103, 4.633, -9.745], [-0.051, 4.749, -9.582], [-8.304, 4.836, -9.497], [0.755, 2.277, -9.449], [-2.124, 9.042, -9.121], [-6.355, 9.305, -8.969], [-9.115, 10.041, -8.87], [-4.124, 5.827, -7.408], [0.057, 5.866, -7.32], [-8.272, 5.964, -7.267], [-2.062, 1.469, -7.363], [-8.36, 11.893, -7.084], [-10.393, 7.283, -7.337], [-2.06, 7.217, -7.27], [-6.154, 7.255, -7.295], [-8.311, 4.554, -5.194], [-4.156, 4.554, -5.194], [-8.311, 10.455, -5.194], [0.0, 4.554, -5.194], [-6.233, 8.852, -5.194], [-6.233, 2.951, -5.194], [2.078, 2.951, -5.194], [-2.078, 2.951, -5.194], [-8.311, 5.901, -3.117], [-6.233, 7.249, -3.117], [-4.156, 5.901, -3.117], [-2.078, 7.249, -3.117], [4.156, 5.901, -3.117], [-10.389, 7.249, -3.117], [0.0, 5.901, -3.117], [-2.078, 1.348, -3.117], [-8.311, 4.554, -1.039], [-4.156, 4.554, -1.039], [-8.311, 10.455, -1.039], [0.0, 4.554, -1.039], [-6.233, 8.852, -1.039], [-6.233, 2.951, -1.039], [2.078, 2.951, -1.039], [-2.078, 2.951, -1.039], [-8.311, 5.901, 1.039], [-6.233, 7.249, 1.039], [-4.156, 5.901, 1.039], [-2.078, 7.249, 1.039], [4.156, 5.901, 1.039], [-10.389, 7.249, 1.039], [0.0, 5.901, 1.039], [-2.078, 1.348, 1.039], [-8.311, 4.554, 3.117], [-4.156, 4.554, 3.117], [-8.311, 10.455, 3.117], [0.0, 4.554, 3.117], [-6.233, 8.852, 3.117], [-6.233, 2.951, 3.117], [2.078, 2.951, 3.117], [-2.078, 2.951, 3.117], [-8.311, 5.901, 5.194], [-6.233, 7.249, 5.194], [-4.156, 5.901, 5.194], [-2.078, 7.249, 5.194], [4.156, 5.901, 5.194], [-10.389, 7.249, 5.194], [0.0, 5.901, 5.194], [-2.078, 1.348, 5.194], [-8.347, 10.339, 7.19], [-4.165, 4.482, 7.204], [-8.257, 4.557, 7.247], [-0.014, 4.558, 7.286], [-6.188, 8.884, 7.247], [-10.476, 8.795, 7.316], [-2.054, 2.898, 7.341], [-2.068, 8.762, 7.353], [-8.322, 6.126, 9.122], [-4.224, 5.933, 9.143], [-8.322, 11.584, 9.248], [0.087, 5.77, 9.419], [-1.974, 1.342, 9.5], [-10.538, 7.301, 9.511], [-6.219, 7.514, 9.541], [-2.083, 7.157, 9.572], [-4.438, 4.109, 10.818], [-8.238, 4.85, 11.164], [-8.506, 10.383, 11.465], [-0.078, 1.342, 11.732], [-2.322, 5.401, 11.791], [-2.494, 8.707, 11.82], [-3.34, 1.921, 11.798], [-6.103, 9.288, 11.842], [-5.934, 6.051, 11.859], [-9.12, 7.604, 11.862], [0.59, 4.569, 11.943], [-4.523, 4.06, 13.476], [-1.488, 3.24, 13.474], [-10.946, 5.617, 13.479], [-4.107, 7.272, 13.547], [-1.075, 6.964, 13.627], [-7.89, 4.773, 13.689], [2.171, 6.24, 13.618], [1.56, 2.636, 13.631], [-7.129, 7.7, 13.761], [-8.754, 9.941, 14.676], [0.379, 4.753, 15.035], [-2.761, 5.369, 15.113], [-2.346, 8.724, 15.176], [-5.539, 9.315, 15.164], [-3.252, 2.12, 15.171], [-9.263, 6.753, 15.179], [-5.914, 5.939, 15.256], [-0.046, 1.381, 15.207], [-6.973, 11.179, 16.736], [-7.352, 7.968, 16.813], [-7.917, 4.797, 16.815], [2.333, 5.9, 16.728], [-10.664, 8.769, 16.682], [-0.981, 6.712, 16.804], [-1.385, 3.453, 16.788], [-4.152, 7.337, 16.856], [-4.577, 4.021, 16.855], [-8.773, 9.918, 18.329], [-9.272, 6.699, 18.411], [-5.552, 9.318, 18.465], [0.462, 4.729, 18.378], [0.013, 1.415, 18.421], [-2.789, 5.372, 18.442], [-3.206, 2.051, 18.388], [-6.032, 6.019, 18.501], [-2.335, 8.678, 18.453], [-6.947, 11.268, 20.075], [-7.36, 7.977, 20.109], [-7.917, 4.772, 20.118], [2.371, 5.979, 20.038], [-10.656, 8.683, 20.029], [-0.957, 6.724, 20.014], [-1.365, 3.36, 20.008], [-4.196, 7.37, 20.089], [-4.629, 3.987, 20.085]]}, "structure_relaxed_in_r2scan": {"lattice_angstrom": [[4.156, 5.901, 0.0], [-12.467, 5.901, 0.0], [-4.454, 0.712, 37.041]], "species": ["Sc", "Sc", "Sc", "Sc", "Sc", "Sc", "Sc", "Sc", "Sc", "Pd", "Pd", "Pd", "Pd", "Pd", "Pd", "Pd", "Pd", "Pd", "As", "Al", "Al", "Sc", "Sc", "Sc", "Sc", "Sc", "Sc", "As", "As", "As", "As", "In", "As", "As", "As", "Sc", "In", "In", "In", "Al", "Al", "Al", "As", "Al", "As", "As", "As", "As", "As", "As", "As", "In", "In", "In", "In", "Al", "As", "Al", "As", "Al", "As", "Al", "As", "As", "As", "As", "As", "In", "In", "In", "In", "Al", "As", "Al", "As", "Al", "As", "Al", "As", "As", "As", "As", "As", "In", "In", "In", "In", "Al", "As", "Al", "As", "Al", "As", "Al", "As", "As", "As", "As", "As", "In", "In", "In", "In", "Al", "Al", "Al", "Al", "As", "As", "As", "As", "As", "As", "As", "Sc", "Sc", "Sc", "Sc", "Sc", "Sc", "Sc", "In", "Pd", "Pd", "Pd", "Pd", "Pd", "Pd", "Pd", "Pd", "Pd", "Sc", "Sc", "Sc", "Sc", "Sc", "Sc", "Sc", "Sc", "Sc", "Pd", "Pd", "Pd", "Pd", "Pd", "Pd", "Pd", "Pd", "Pd", "Sc", "Sc", "Sc", "Sc", "Sc", "Sc", "Sc", "Sc", "Sc", "Pd", "Pd", "Pd", "Pd", "Pd", "Pd", "Pd", "Pd", "Pd"], "cartesian_positions_angstrom": [[-11.209, 7.254, -15.467], [-4.899, 6.136, -15.446], [-2.005, 1.949, -15.398], [-7.563, 9.858, -15.382], [1.665, 4.616, -15.352], [-1.066, 8.61, -15.304], [-1.535, 5.26, -15.278], [-4.306, 9.251, -15.35], [-8.062, 6.639, -15.331], [-3.68, 4.456, -13.909], [3.647, 5.703, -13.866], [-2.863, 7.323, -13.803], [-6.266, 7.979, -13.764], [-9.501, 8.658, -13.702], [0.086, 3.322, -13.609], [0.254, 6.354, -13.663], [-9.829, 5.21, -13.701], [-6.662, 4.72, -13.71], [-2.267, 2.554, -12.898], [-11.248, 7.14, -12.584], [-4.825, 6.043, -12.352], [-7.512, 9.937, -11.936], [-4.152, 9.203, -11.932], [-8.192, 6.409, -11.917], [-4.673, 3.032, -11.831], [1.644, 4.833, -11.872], [-1.73, 4.912, -11.681], [-2.498, 7.318, -11.218], [-6.132, 7.703, -11.14], [-9.618, 8.438, -10.994], [3.778, 6.233, -10.803], [-2.883, 1.606, -9.985], [-4.088, 4.665, -9.743], [-0.063, 4.734, -9.544], [-8.258, 4.821, -9.499], [0.77, 2.275, -9.425], [-2.087, 9.045, -9.14], [-6.305, 9.29, -8.99], [-9.042, 10.046, -8.889], [-4.131, 5.832, -7.421], [0.048, 5.877, -7.321], [-8.293, 5.96, -7.288], [-2.103, 1.494, -7.349], [-8.442, 11.895, -7.093], [-10.426, 7.239, -7.305], [-2.065, 7.225, -7.266], [-6.166, 7.253, -7.283], [-8.311, 4.554, -5.194], [-4.156, 4.554, -5.194], [-8.311, 10.455, -5.194], [0.0, 4.554, -5.194], [-6.233, 8.852, -5.194], [-6.233, 2.951, -5.194], [2.078, 2.951, -5.194], [-2.078, 2.951, -5.194], [-8.311, 5.901, -3.117], [-6.233, 7.249, -3.117], [-4.156, 5.901, -3.117], [-2.078, 7.249, -3.117], [4.156, 5.901, -3.117], [-10.389, 7.249, -3.117], [0.0, 5.901, -3.117], [-2.078, 1.348, -3.117], [-8.311, 4.554, -1.039], [-4.156, 4.554, -1.039], [-8.311, 10.455, -1.039], [0.0, 4.554, -1.039], [-6.233, 8.852, -1.039], [-6.233, 2.951, -1.039], [2.078, 2.951, -1.039], [-2.078, 2.951, -1.039], [-8.311, 5.901, 1.039], [-6.233, 7.249, 1.039], [-4.156, 5.901, 1.039], [-2.078, 7.249, 1.039], [4.156, 5.901, 1.039], [-10.389, 7.249, 1.039], [0.0, 5.901, 1.039], [-2.078, 1.348, 1.039], [-8.311, 4.554, 3.117], [-4.156, 4.554, 3.117], [-8.311, 10.455, 3.117], [0.0, 4.554, 3.117], [-6.233, 8.852, 3.117], [-6.233, 2.951, 3.117], [2.078, 2.951, 3.117], [-2.078, 2.951, 3.117], [-8.311, 5.901, 5.194], [-6.233, 7.249, 5.194], [-4.156, 5.901, 5.194], [-2.078, 7.249, 5.194], [4.156, 5.901, 5.194], [-10.389, 7.249, 5.194], [0.0, 5.901, 5.194], [-2.078, 1.348, 5.194], [-8.346, 10.336, 7.165], [-4.166, 4.486, 7.193], [-8.254, 4.561, 7.246], [-0.02, 4.566, 7.275], [-6.186, 8.883, 7.265], [-10.481, 8.802, 7.328], [-2.051, 2.899, 7.361], [-2.066, 8.761, 7.371], [-8.343, 6.114, 9.145], [-4.253, 5.929, 9.157], [-8.304, 11.558, 9.24], [0.085, 5.757, 9.44], [-1.977, 1.314, 9.476], [-10.543, 7.298, 9.485], [-6.242, 7.494, 9.527], [-2.096, 7.138, 9.544], [-4.448, 4.09, 10.778], [-8.232, 4.868, 11.2], [-8.441, 10.383, 11.414], [-0.098, 1.374, 11.749], [-2.34, 5.402, 11.819], [-2.496, 8.702, 11.821], [-3.32, 1.95, 11.815], [-6.085, 9.279, 11.894], [-5.912, 6.051, 11.893], [-9.133, 7.624, 11.887], [0.597, 4.61, 11.972], [-4.497, 4.078, 13.439], [-1.47, 3.266, 13.48], [-10.976, 5.662, 13.426], [-4.091, 7.295, 13.544], [-1.056, 6.944, 13.604], [-7.964, 4.785, 13.728], [2.178, 6.25, 13.63], [1.539, 2.663, 13.622], [-7.14, 7.702, 13.771], [-8.756, 9.969, 14.652], [0.382, 4.761, 15.061], [-2.763, 5.364, 15.119], [-2.339, 8.727, 15.161], [-5.554, 9.309, 15.186], [-3.247, 2.12, 15.166], [-9.278, 6.767, 15.178], [-5.907, 5.93, 15.235], [-0.034, 1.375, 15.216], [-6.966, 11.186, 16.743], [-7.338, 7.934, 16.843], [-7.916, 4.793, 16.793], [2.322, 5.921, 16.752], [-10.679, 8.782, 16.671], [-0.965, 6.712, 16.781], [-1.379, 3.429, 16.745], [-4.144, 7.34, 16.832], [-4.58, 4.022, 16.838], [-8.778, 9.921, 18.301], [-9.285, 6.704, 18.395], [-5.547, 9.311, 18.451], [0.448, 4.732, 18.367], [0.011, 1.416, 18.403], [-2.777, 5.371, 18.422], [-3.199, 2.05, 18.368], [-6.014, 6.008, 18.469], [-2.326, 8.669, 18.429], [-6.948, 11.245, 20.051], [-7.343, 7.969, 20.091], [-7.902, 4.78, 20.059], [2.334, 5.974, 20.022], [-10.667, 8.716, 19.998], [-0.944, 6.719, 19.986], [-1.362, 3.374, 19.958], [-4.188, 7.343, 20.054], [-4.61, 3.994, 20.061]]}}], "notes_on_the_results": {"notes": ["in cells 1, 2, 3 and 4 the two interfaces together are rich in the semiconductor's anions, as the search could choose among a face's endings and add atoms; a real contact with fewer to draw on could have another barrier", "at electron barriers under 0.08 eV the Fermi level is inside r²SCAN's own conduction band, whose electrons may hold the barrier up", "in all of its cells the two crystals have mixed, so the interface isn't abrupt: the barrier there is that of the mixed layer found, and not of the contact's own crystal and face, and the interface energy includes the heat of that reaction, as far as this thin cell and short search let it go", "the search could add or remove atoms at the chemical potentials given, as if from a reservoir, and the interface energy includes what that gained; had the two crystals been their only source, with pure elements left over or the alloy's proportions shifted, the same cells would give 0.51 J/m², or less if those elements reacted in turn"]}, "run_times": ["structure search with the learned potential PET-MAD, 5 runs (84 to 168 atoms): 284 to 999 s each on 16 vCPUs (AMD EPYC, Intel Xeon).", "r²SCAN relaxation in our DFT code, 4 runs (84 to 167 atoms): 65 to 201 s each on 16 vCPUs (AMD EPYC, Intel Xeon).", "r²SCAN single point in our DFT code (127 atoms): 826 s on 16 vCPUs (AMD EPYC).", "r²SCAN single point in our DFT code, 2 runs (84 to 155 atoms): 164 to 284 s each on 16 vCPUs (AMD EPYC).", "r²SCAN single point in our DFT code (167 atoms): 96 s on 60 vCPUs (AMD EPYC)."]}